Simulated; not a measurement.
{"series": "GaN with n Be on cation sites and n Sn on cation sites, in a cell of 48 formula units, stress-free", "what_changes": "the number n", "about": "These values are gathered from the members' own records, and the series may have further members that aren't given here. A pair of members is compared in the methods that have both. The methods disagree on it if two put it in opposite orders, each by more than any stated margin, and it's otherwise too close to tell if one is within that margin. Signs are counted likewise. A percentage is null where the mean size is within the margin. Agreement between methods doesn't show that they're right.", "quantities": [{"quantity": "the rock salt phase's energy over the wurtzite phase's, in meV per formula unit", "methods_and_checks": ["DFT, from structures that the learned potential PET-MAD proposed. Each semilocal functional has its own relaxations, and any other method is a single point on those of r²SCAN+rVV10. Rock salt's cations are always quasi-random. The nearest checks against measurements follow, for r²SCAN+rVV10. The dopant's share past which rock salt is lower than wurtzite, against where it first appears in films: 33% off on 4 values (mark 25%). This missed our marks. It's 49% against 35 to 40% in AlScN, 37% against 58% in ZnMgO, and 19% against 30% in AlCrN."], "members": [{"member": "n = 0 (Ga48N48)", "r²SCAN+rVV10": 891.3, "r²SCAN": 947.1, "PBEsol": 860.5, "LDA": 880.6, "HSE06": 955.1, "RPA@r²SCAN": 882.7}, {"member": "n = 2 (Ga44Be2Sn2N48)", "r²SCAN+rVV10": 857.3, "r²SCAN": 908.5, "PBEsol": 825.4, "LDA": 844.9, "HSE06": 917.0}, {"member": "n = 4 (Ga40Be4Sn4N48)", "r²SCAN+rVV10": 802.6, "r²SCAN": 848.7, "PBEsol": 772.0, "LDA": 789.7, "HSE06": 857.9}, {"member": "n = 6 (Ga36Be6Sn6N48)", "r²SCAN+rVV10": 756.5, "r²SCAN": 797.1, "PBEsol": 726.6, "LDA": 743.0, "HSE06": 807.3}, {"member": "n = 8 (Ga32Be8Sn8N48)", "note": "No value, as the rock salt phase distorted past our own limit of 0.40 Å rms."}, {"member": "n = 12 (Ga24Be12Sn12N48)", "note": "No value, as the rock salt phase distorted past our own limit of 0.40 Å rms."}], "agreement": {"margin": 2.0, "all methods": {"on_each_member's_sign": {"agree": 4, "disagree": 0}, "on_each_pair's_order": {"agree": 6, "disagree": 0}}, "r²SCAN against r²SCAN+rVV10": {"on_each_member's_sign": {"agree": 4, "disagree": 0}, "on_each_pair's_order": {"agree": 6, "disagree": 0}, "mean_difference": 48.4, "mean_absolute_difference_as_percent_of_the_mean_size": 5.9, "mean_absolute_difference_in_changes_between_members_as_percent_of_their_mean_size": 11.0}, "PBEsol against r²SCAN+rVV10": {"on_each_member's_sign": {"agree": 4, "disagree": 0}, "on_each_pair's_order": {"agree": 6, "disagree": 0}, "mean_difference": -30.8, "mean_absolute_difference_as_percent_of_the_mean_size": 3.7, "mean_absolute_difference_in_changes_between_members_as_percent_of_their_mean_size": 1.4}, "LDA against r²SCAN+rVV10": {"on_each_member's_sign": {"agree": 4, "disagree": 0}, "on_each_pair's_order": {"agree": 6, "disagree": 0}, "mean_difference": -12.4, "mean_absolute_difference_as_percent_of_the_mean_size": 1.5, "mean_absolute_difference_in_changes_between_members_as_percent_of_their_mean_size": 1.9}, "HSE06 against r²SCAN+rVV10": {"on_each_member's_sign": {"agree": 4, "disagree": 0}, "on_each_pair's_order": {"agree": 6, "disagree": 0}, "mean_difference": 57.4, "mean_absolute_difference_as_percent_of_the_mean_size": 6.9, "mean_absolute_difference_in_changes_between_members_as_percent_of_their_mean_size": 9.5}}}, {"quantity": "the wurtzite phase's gap, in eV", "methods_and_checks": ["DFT, from structures that the learned potential PET-MAD proposed. Each semilocal functional has its own relaxations, and any other method is a single point on those of r²SCAN+rVV10. The gap counts a defect's level. The nearest checks against measurements follow. The HSE06 gap, against AlScN, AlBN, AlYN and ZnMgO films: 12% off on 13 values (mark 10%); the changes are 39% off; 7 of 8 go the right way. This missed our marks."], "members": [{"member": "n = 0 (Ga48N48)", "r²SCAN+rVV10": 2.37, "r²SCAN": 2.36, "PBEsol": 1.89, "LDA": 2.13, "HSE06": 3.26, "G₀W₀@r²SCAN": 3.6}, {"member": "n = 2 (Ga44Be2Sn2N48)", "r²SCAN+rVV10": 2.15, "r²SCAN": 2.15, "PBEsol": 1.69, "LDA": 1.89, "HSE06": 3.03}, {"member": "n = 4 (Ga40Be4Sn4N48)", "r²SCAN+rVV10": 1.79, "r²SCAN": 1.79, "PBEsol": 1.35, "LDA": 1.5, "HSE06": 2.63}, {"member": "n = 6 (Ga36Be6Sn6N48)", "r²SCAN+rVV10": 1.54, "r²SCAN": 1.54, "PBEsol": 1.12, "LDA": 1.25, "HSE06": 2.36}, {"member": "n = 8 (Ga32Be8Sn8N48)", "r²SCAN+rVV10": 1.49, "r²SCAN": 1.49, "PBEsol": 1.07, "LDA": 1.19, "HSE06": 2.3}, {"member": "n = 12 (Ga24Be12Sn12N48)", "r²SCAN+rVV10": 1.45, "r²SCAN": 1.46, "PBEsol": 1.02, "LDA": 1.13, "HSE06": 2.25}], "agreement": {"margin": 0.03, "all methods": {"on_each_member's_sign": {"agree": 6, "disagree": 0}, "on_each_pair's_order": {"agree": 14, "disagree": 0, "too_close_to_tell": 1}}, "r²SCAN against r²SCAN+rVV10": {"on_each_member's_sign": {"agree": 6, "disagree": 0}, "on_each_pair's_order": {"agree": 14, "disagree": 0, "too_close_to_tell": 1}, "mean_difference": 0.0, "mean_absolute_difference_as_percent_of_the_mean_size": 0.2, "mean_absolute_difference_in_changes_between_members_as_percent_of_their_mean_size": 1.5}, "PBEsol against r²SCAN+rVV10": {"on_each_member's_sign": {"agree": 6, "disagree": 0}, "on_each_pair's_order": {"agree": 15, "disagree": 0}, "mean_difference": -0.442, "mean_absolute_difference_as_percent_of_the_mean_size": 24.6, "mean_absolute_difference_in_changes_between_members_as_percent_of_their_mean_size": 6.3}, "LDA against r²SCAN+rVV10": {"on_each_member's_sign": {"agree": 6, "disagree": 0}, "on_each_pair's_order": {"agree": 15, "disagree": 0}, "mean_difference": -0.283, "mean_absolute_difference_as_percent_of_the_mean_size": 15.8, "mean_absolute_difference_in_changes_between_members_as_percent_of_their_mean_size": 7.6}, "HSE06 against r²SCAN+rVV10": {"on_each_member's_sign": {"agree": 6, "disagree": 0}, "on_each_pair's_order": {"agree": 15, "disagree": 0}, "mean_difference": 0.84, "mean_absolute_difference_as_percent_of_the_mean_size": 46.7, "mean_absolute_difference_in_changes_between_members_as_percent_of_their_mean_size": 10.0}}}, {"quantity": "the barrier to uniform reversal by the layered hexagonal structure, in meV per formula unit", "methods_and_checks": ["DFT, from structures that the learned potential PET-MAD proposed. Each semilocal functional has its own relaxations, and any other method is a single point on those of r²SCAN+rVV10. A barrier is its top over the starting state, so it leaves out the larger climb from any lower structure on the way. Barriers have no measured values. The nearest checks against measurements follow, for r²SCAN+rVV10. The steepest slope of a uniform reversal's energy against its polarisation, in stress-free cells, against alloy films' coercive fields: 4.0 times as large on 9 values (mark 50%). This missed our marks. In clamped AlScN it's 6 times. Films switch by nuclei and moving walls. That slope's relative changes, against those of coercive fields: the changes are 39% off; 12 of 14 go the right way. This met our marks."], "members": [{"member": "n = 0 (Ga48N48)", "r²SCAN+rVV10": 490.2, "r²SCAN": 495.4, "PBEsol": 468.1, "LDA": 487.0, "HSE06": 489.7, "RPA@r²SCAN": 488.3}, {"member": "n = 2 (Ga44Be2Sn2N48)", "r²SCAN+rVV10": 465.3, "r²SCAN": 469.0, "PBEsol": 444.9, "LDA": 463.0, "HSE06": 464.2}, {"member": "n = 4 (Ga40Be4Sn4N48)", "r²SCAN+rVV10": 426.7, "r²SCAN": 429.0, "PBEsol": 409.5, "LDA": 426.2, "HSE06": 424.3}, {"member": "n = 6 (Ga36Be6Sn6N48)", "r²SCAN+rVV10": 412.3, "r²SCAN": 413.1, "PBEsol": 396.0, "LDA": 412.2, "HSE06": 409.9}, {"member": "n = 8 (Ga32Be8Sn8N48)", "r²SCAN+rVV10": 396.7, "r²SCAN": 396.4, "PBEsol": 381.7, "LDA": 397.5, "HSE06": 395.1}, {"member": "n = 12 (Ga24Be12Sn12N48)", "r²SCAN+rVV10": 354.1, "r²SCAN": 352.5, "PBEsol": 342.7, "LDA": 356.6, "HSE06": 354.0}], "agreement": {"margin": 2.0, "all methods": {"on_each_member's_sign": {"agree": 6, "disagree": 0}, "on_each_pair's_order": {"agree": 15, "disagree": 0}}, "r²SCAN against r²SCAN+rVV10": {"on_each_member's_sign": {"agree": 6, "disagree": 0}, "on_each_pair's_order": {"agree": 15, "disagree": 0}, "mean_difference": 1.68, "mean_absolute_difference_as_percent_of_the_mean_size": 0.5, "mean_absolute_difference_in_changes_between_members_as_percent_of_their_mean_size": 5.3}, "PBEsol against r²SCAN+rVV10": {"on_each_member's_sign": {"agree": 6, "disagree": 0}, "on_each_pair's_order": {"agree": 15, "disagree": 0}, "mean_difference": -17.1, "mean_absolute_difference_as_percent_of_the_mean_size": 4.0, "mean_absolute_difference_in_changes_between_members_as_percent_of_their_mean_size": 7.8}, "LDA against r²SCAN+rVV10": {"on_each_member's_sign": {"agree": 6, "disagree": 0}, "on_each_pair's_order": {"agree": 15, "disagree": 0}, "mean_difference": -0.467, "mean_absolute_difference_as_percent_of_the_mean_size": 0.4, "mean_absolute_difference_in_changes_between_members_as_percent_of_their_mean_size": 4.2}, "HSE06 against r²SCAN+rVV10": {"on_each_member's_sign": {"agree": 6, "disagree": 0}, "on_each_pair's_order": {"agree": 15, "disagree": 0}, "mean_difference": -1.35, "mean_absolute_difference_as_percent_of_the_mean_size": 0.3, "mean_absolute_difference_in_changes_between_members_as_percent_of_their_mean_size": 2.0}}}, {"quantity": "the barrier on the lowest free path found, in meV per formula unit", "methods_and_checks": ["DFT, from structures that the learned potential PET-MAD proposed. Each semilocal functional has its own relaxations, and any other method is a single point on those of r²SCAN+rVV10. A barrier is its top over the starting state, so it leaves out the larger climb from any lower structure on the way. On a free path the rows of atoms needn't reverse in step, so its barrier depends on the cell's size. The main method is r²SCAN+rVV10. The other methods have only the saddle that is highest in the main one. Barriers have no measured values. The nearest checks against measurements follow, for r²SCAN+rVV10. The steepest slope of a uniform reversal's energy against its polarisation, in stress-free cells, against alloy films' coercive fields: 4.0 times as large on 9 values (mark 50%). This missed our marks. In clamped AlScN it's 6 times. Films switch by nuclei and moving walls. That slope's relative changes, against those of coercive fields: the changes are 39% off; 12 of 14 go the right way. This met our marks."]}, {"quantity": "the polarisation that reverses by the layered hexagonal structure, in μC/cm²", "methods_and_checks": ["DFT, from structures that the learned potential PET-MAD proposed. Each semilocal functional has its own relaxations, and any other method is a single point on those of r²SCAN+rVV10. The nearest checks against measurements follow, for r²SCAN+rVV10. The polarisation, against the remanent one of AlScN, AlBN, AlYN, AlGdN, GaScN and ZnMgO films: 7% off on 15 values (mark 10%); the changes are 37% off; 6 of 6 go the right way. This met our marks."], "members": [{"member": "n = 0 (Ga48N48)", "r²SCAN+rVV10": 134.2, "r²SCAN": 133.5, "PBEsol": 133.7, "LDA": 136.6}, {"member": "n = 2 (Ga44Be2Sn2N48)", "r²SCAN+rVV10": 134.1, "r²SCAN": 133.5, "PBEsol": 133.8, "LDA": 136.5}, {"member": "n = 4 (Ga40Be4Sn4N48)", "r²SCAN+rVV10": 133.6, "r²SCAN": 133.0, "PBEsol": 133.4, "LDA": 136.1}, {"member": "n = 6 (Ga36Be6Sn6N48)", "r²SCAN+rVV10": 133.4, "r²SCAN": 132.7, "PBEsol": 133.2, "LDA": 135.9}, {"member": "n = 8 (Ga32Be8Sn8N48)", "r²SCAN+rVV10": 133.7, "r²SCAN": 133.0, "PBEsol": 133.5, "LDA": 136.2}, {"member": "n = 12 (Ga24Be12Sn12N48)", "r²SCAN+rVV10": 132.5, "r²SCAN": 131.8, "PBEsol": 132.7, "LDA": 135.2}], "agreement": {"margin": 0.3, "all methods": {"on_each_member's_sign": {"agree": 6, "disagree": 0}, "on_each_pair's_order": {"agree": 8, "disagree": 0, "too_close_to_tell": 7}}, "r²SCAN against r²SCAN+rVV10": {"on_each_member's_sign": {"agree": 6, "disagree": 0}, "on_each_pair's_order": {"agree": 11, "disagree": 0, "too_close_to_tell": 4}, "mean_difference": -0.667, "mean_absolute_difference_as_percent_of_the_mean_size": 0.5, "mean_absolute_difference_in_changes_between_members_as_percent_of_their_mean_size": 7.5}, "PBEsol against r²SCAN+rVV10": {"on_each_member's_sign": {"agree": 6, "disagree": 0}, "on_each_pair's_order": {"agree": 8, "disagree": 0, "too_close_to_tell": 7}, "mean_difference": -0.2, "mean_absolute_difference_as_percent_of_the_mean_size": 0.2, "mean_absolute_difference_in_changes_between_members_as_percent_of_their_mean_size": 35.5}, "LDA against r²SCAN+rVV10": {"on_each_member's_sign": {"agree": 6, "disagree": 0}, "on_each_pair's_order": {"agree": 10, "disagree": 0, "too_close_to_tell": 5}, "mean_difference": 2.5, "mean_absolute_difference_as_percent_of_the_mean_size": 1.9, "mean_absolute_difference_in_changes_between_members_as_percent_of_their_mean_size": 16.8}}}]}